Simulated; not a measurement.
{"formula": "RbTmP4O12", "space_group": "P2_1/c", "property": "Bader charges", "method": {"name": "r²SCAN, with Bader's analysis of the density", "program": "our DFT code", "known_error": "In our tests on ten compounds of lanthanides with 4f in the core, our DFT code's charge on the lanthanide was 0.03 to 0.08 e higher than VASP's, and no other element's differed by more."}, "notes": ["Sites are numbered by element in the order of the structure's list, and are given only where an element's atoms differ by 0.05 e or more.", "A Bader charge is not an oxidation state: in a salt it's usually smaller, and in an alloy it also counts how the atoms share the space.", "Our own script averages the atoms' charges, and gives any maximum of the density on a bond between two like atoms of a non-metal or metalloid to those atoms.", "The remaining notes are on the crystal's structure and ground state.", "Tm is calculated as trivalent, with its 4f electrons held in the core, so their moment and levels are left out. Its PAW file is pslibrary's, regenerated with an added f projector that was set by agreement with VASP.", "Tm's empty 4f level may really lie below the conduction band, and narrow the gap.", "The gap in r²SCAN is usually too narrow, unless a real 4f level lies inside it."], "structure": {"cell": {"a": 10.199, "b": 8.793, "c": 12.685, "beta": 124.13}, "sites": [["Rb", "4e", 0.2331, 0.0629, 0.0428], ["Tm", "4e", 0.3158, 0.7278, 0.8176], ["P", "4e", 0.0248, 0.0241, 0.2802], ["P", "4e", 0.1985, 0.6128, 0.0247], ["P", "4e", 0.3272, 0.1708, 0.3685], ["P", "4e", 0.3906, 0.0919, 0.7424], ["O", "4e", 0.0364, 0.5508, 0.9011], ["O", "4e", 0.0737, 0.5868, 0.7191], ["O", "4e", 0.1349, 0.5933, 0.3016], ["O", "4e", 0.1555, 0.1571, 0.3455], ["O", "4e", 0.1634, 0.7146, 0.0997], ["O", "4e", 0.269, 0.0469, 0.5967], ["O", "4e", 0.2807, 0.2102, 0.756], ["O", "4e", 0.2973, 0.6727, 0.9818], ["O", "4e", 0.3719, 0.0256, 0.3367], ["O", "4e", 0.4249, 0.5427, 0.325], ["O", "4e", 0.4317, 0.2437, 0.4949], ["O", "4e", 0.4745, 0.6773, 0.7429]], "relaxed_in": "r²SCAN", "starting_structure": "a calculated one from the Materials Project"}, "values": {"mean_charges_e": {"Rb": 0.91, "Tm": 2.38, "P": 3.87, "O": -1.57}, "charges_of_unlike_sites_e": {"O1": -1.59, "O2": -1.55, "O3": -1.55, "O4": -1.6, "O5": -1.54, "O6": -1.61, "O7": -1.61, "O8": -1.55, "O9": -1.55, "O10": -1.55, "O11": -1.54, "O12": -1.55}, "mean_basin_volumes_Å3": {"Rb": 26.7, "Tm": 11.8, "P": 2.9, "O": 15.3}}, "ground_state": {"method": "r²SCAN", "program": "our DFT code", "energy_above_hull_meV_per_atom": 0, "magnetic_order_without_4f_moments": "none"}, "run_times": {"this_property": ["Our DFT code, r²SCAN single point with Bader charges (72 atoms, 48 k-points): 77 s on 16 vCPUs (AMD EPYC)."]}}